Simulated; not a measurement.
{"formula": "Sr2(SeO4)F2", "space_group": "C2/c", "property": "spin–orbit splittings at the band edges", "method": {"name": "r²SCAN with spin–orbit coupling", "program": "dft", "known_error": "In our tests on 11 semiconductors with no atom heavier than tellurium, r²SCAN's split-off energies were typically 5% under the measured ones (in Carrier and Wei, arXiv:cond-mat/0403409), while its gaps are usually too narrow, and its spin splittings have had only one test against measurement (Sakano et al., arXiv:1205.3005)."}, "notes": ["The bands, and so the gap, were made self-consistent with spin–orbit coupling, with no atom moved.", "The crystal has an inversion, which with time reversal keeps every level twofold, so no band's spins are split.", "Coordinates of k are in the reciprocal axes of the conventional cell.", "The remaining notes are on the crystal's structure and ground state.", "The gap in r²SCAN is typically 20 to 30% too narrow, by our tests."], "values": {"r²SCAN_gap_without_the_coupling_eV": 4.84, "r²SCAN_gap_with_the_coupling_eV": 4.85, "valence_top_at": "zone-boundary point k = (0.5, 0.5, 0)", "conduction_bottom_at": "Γ", "valence_spin_splitting_meV": 0, "valence_spin_splitting_coefficient_α_eV_Å": 0, "conduction_spin_splitting_meV": 0, "conduction_spin_splitting_coefficient_α_eV_Å": 0}, "structure": {"cell": {"a": 13.871, "b": 4.566, "c": 8.744, "beta": 109.37}, "sites": [["Sr", "8f", 0.1635, 0.0221, 0.0796], ["Se", "4e", 0, 0.4562, 0.25], ["O", "8f", 0.0017, 0.2407, 0.4024], ["O", "8f", 0.1041, 0.343, 0.8021], ["F", "8f", 0.2452, 0.463, 0.6229]], "relaxed_in": "r²SCAN", "starting_structure": "a guess, made by putting other elements into another crystal's structure, and relaxing or resizing it with learned potentials"}, "ground_state": {"method": "r²SCAN", "program": "dft", "energy_above_hull_meV_per_atom": 2, "magnetic_order": "none"}, "notes_on_the_results": {"notes": ["Without the coupling, neither edge is a threefold level that lies clear of the other bands, so no split-off energy is given."]}, "run_times": {"this_property": ["r²SCAN+SOC single point with band energies (18 atoms, 36 k-points, with a search for the band edges over many further k-points): 15 s on 16 vCPUs (AMD EPYC)."]}}